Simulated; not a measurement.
{"formula": "Fr2NaNpCl6", "space_group": "Fm-3m", "property": "relaxed structure and formation energy", "method": {"name": "r²SCAN+U (U = 1 eV on Np)", "program": "dft", "known_error": "On 18 oxides and halides of Np and Pu in our tests, each left out of the fit of its elements' energies, it missed measured formation enthalpies by 0.04 eV per atom on average, but, partly against estimated enthalpies, it put some halides 0.05 to 0.27 too low."}, "notes": ["DFT took every step of the relaxation. No distortion of lower symmetry was looked for, except any that an order of spins or orbitals brings, so the crystal may be unstable against one.", "The values with spin–orbit coupling rest on a further run, with no atom moved and the spins started along c. All the others leave it out.", "The hull is built from a list of measured and predicted phases of these elements, in the same method. Most of those were relaxed by a learned potential and then loosely by DFT, which in a few left the potential's cell as it was.", "The energies of the metals with a U, and of O₂, F₂ and Cl₂, each have a shift that is fitted to measured formation enthalpies.", "In our tests on halides, partly against estimated enthalpies, the method favoured trivalent Np too much, by up to 0.25 eV per atom, which bears on the energy above the hull.", "The formation energy is relative to bcc Fr (a calculated form, as the solid has never been made), bcc Na, Np's fitted energy and Cl₂'s fitted energy.", "Our list of phases has no other structure of this formula, so none was compared.", "Nearly all the compounds of Fr from which the hull is built are copies of like elements' compounds, so a missing competing phase is likelier than usual.", "The moments on neptunium are the spins alone, without the orbital moment, which opposes the spin and is usually as large or larger. The real moments on neptunium, and their order, may be quite different, or they may vanish.", "Francium and neptunium have no stable isotopes, so this crystal is radioactive.", "The formation energy isn't corrected for spin–orbit coupling.", "In our tests on NpO₂ and PuO₂, the gap in r²SCAN+U was 0.9 to 1.4 eV too narrow (against the measured gaps in McCleskey et al., J. Appl. Phys. 113, 013515, 2013).", "With spin–orbit coupling a gap in r²SCAN+U is usually too narrow, so it needn't be nearer the real one than the gap without.", "r²SCAN+U can choose the wrong magnetic order, or give one to a crystal that really has none."], "caution": "Some of these results are doubtful; see the notes after them.", "values": {"formation_energy_eV_per_atom": -2.324, "energy_above_hull_meV_per_atom": 0, "band_gap_eV": 2.78, "gap_is_direct": true, "least_direct_gap_eV": 2.78, "density_g_per_cm3": 4.59, "volume_Å3_per_atom": 33.26, "magnetic_order": "ferromagnetic", "kind_of_order_is_decided_in_this_method": false, "net_moment_μB_per_formula_unit": 4.0, "band_gap_with_spin_orbit_eV": 2.66, "dimensions_of_bonding": 3, "is_polar": false, "nearest_neighbours_Å": {"Np–Cl": 2.74, "Na–Cl": 2.76, "Fr–Cl": 3.89}, "neighbours": {"Fr": "12 Cl at 3.89 Å [FrCl₁₂ cuboctahedron]", "Na": "6 Cl at 2.76 Å [NaCl₆ octahedron]", "Np": "6 Cl at 2.74 Å [NpCl₆ octahedron]", "Cl": "1 Np at 2.74 Å, 1 Na at 2.76 Å and 4 Fr at 3.89 Å"}, "lowest_mixture_of_other_formulas": [{"formula": "Fr3Np2Cl9", "space_group": "R-3c", "share_of_atoms": 0.467, "formation_energy_eV_per_atom": -2.363, "structure_is_by_analogy": true}, {"formula": "Fr3NpCl6", "space_group": "C2/m", "share_of_atoms": 0.333, "formation_energy_eV_per_atom": -2.307, "structure_is_by_analogy": true}, {"formula": "NaCl", "space_group": "Fm-3m", "share_of_atoms": 0.2, "formation_energy_eV_per_atom": -2.086, "structure_is_from": "the Materials Project"}], "energy_above_that_mixture_meV_per_atom": -36}, "structure": {"cell": {"a": 10.998}, "sites": [["Fr", "8c", 0.25, 0.25, 0.25], ["Na", "4a", 0, 0, 0], ["Np", "4b", 0.5, 0.5, 0.5], ["Cl", "24e", 0.2509, 0, 0]], "relaxed_in": "r²SCAN+U (U = 1 eV on Np)", "before_relaxation": {"source": "a guess, made by putting other elements into another crystal's structure, with its cell estimated from like compounds, by learned potentials and a fit to DFT's volumes", "space_group": "Fm-3m", "cell": {"a": 11.007}, "sites": [["Fr", "8c", 0.25, 0.25, 0.25], ["Na", "4a", 0, 0, 0], ["Np", "4b", 0.5, 0.5, 0.5], ["Cl", "24e", 0.2505, 0, 0]]}}, "notes_on_the_results": {"notes": ["Through its 6 Cl, Na shares corners with 6 Np. Through its 6 Cl, Np shares corners with 6 Na. That count leaves out Fr.", "The relaxed crystal is itself among the listed phases, one built by analogy with a form of Cs₂NaUCl₆.", "The magnetic order is undecided, since the lowest states are too close to rank with confidence. The spins lie 7.8 Å or more apart and hardly couple, so they would be paramagnetic at all but the lowest temperatures.", "An order of the f orbitals strains the crystal by up to 0.6% and shifts atoms by up to 0.02 Å, which is averaged out in the structure that is given.", "Occupations of the f shells' natural orbitals, out of 1 for each spin, with U = 1 eV on Np: Np, majority 1.00 × 4, 0.04 × 2, 0.01 and minority 0.04 × 2, 0.03, 0.01 × 3, 0.00. These 5f orbitals are found without spin–orbit coupling, which would mix them, so the real states are combinations of them.", "The electrons with a U may settle in several states, and this is the lowest that a search found in this cell. The orbitals with a U have less symmetry than the starting structure, and the atoms were free to follow.", "The band gap is direct, at Γ. Both edges of the gap belong to the majority spin. The conduction bands are as low at L, to within 0.01 eV."]}, "run_times": {"relaxation_and_ground_state": ["r²SCAN+U single point, 10 runs (spin-polarised): from 16 s (10 atoms, 16 k-points, light settings) to 68 s (10 atoms, 3×3×3 k-mesh) on 4 vCPUs (Intel Xeon), summing to 6.2 min.", "r²SCAN+U single point, 2 runs (20 atoms, 32 k-points, spin-polarised, light settings): 23 to 31 s each on 16 vCPUs (Intel Xeon).", "r²SCAN+U search for the lowest filling of the orbitals, 3 runs (10 atoms, 2×2×2 k-mesh, spin-polarised, light settings): 21 s to 3.7 min each on 4 vCPUs (Intel Xeon), summing to 5.5 min.", "r²SCAN+U relaxation, 3 runs (10 atoms, 3×3×3 k-mesh, spin-polarised): from 88 s (5 steps) to 3.8 min (7 steps) on 4 vCPUs (Intel Xeon), summing to 7.1 min.", "r²SCAN+U relaxation, 3 runs (spin-polarised, 2 steps): from 33 s (10 atoms, 5×5×5 k-mesh) to 2.1 min (20 atoms, 64 k-points) on 16 vCPUs (Intel Xeon), summing to 3.4 min.", "r²SCAN+U single point with band energies, 2 runs (10 atoms, 128 k-points, spin-polarised): 14 s (bands at 39 k-points) and 17 s (bands at 14 k-points) on 16 vCPUs.", "r²SCAN+U single point with band energies (10 atoms, 16 k-points, bands at 12 k-points, spin-polarised): 51 s on 4 vCPUs (Intel Xeon).", "r²SCAN+U+SOC single point with band energies, 2 runs (10 atoms, 16 k-points): 2.5 min (bands at 12 k-points) and 6.4 min (with a search for the band edges over many further k-points) on 16 vCPUs (Intel Xeon).", "Together these used 5.0 vCPU-hours."]}}